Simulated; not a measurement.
{"formula": "MnRh4AuGa2", "space_group": "P4/mmm", "property": "orbital make-up of the electronic states", "method": {"name": "r²SCAN, with Löwdin's projections of the states", "program": "our DFT code", "known_error": "In our tests on 61 crystals, our DFT code and VASP agreed within 0.05 eV on a centre and 1 point on a share nine times in ten, but another choice of orbitals often changes a share by 10 to 60% of itself, and typically moves a centre by 0.1 eV, or by 0.3 for an early metal's d and 0.7 for a metal's p."}, "notes": ["Our DFT code projects the states on free atoms' orbitals, made orthogonal by Löwdin's method, and our own script averages over energy, so counts and shares are approximate.", "A shell's centre is the mean energy of the middle 80% of its filled states, over all its element's atoms, and its marks are the means around their 10% and 90% points. Its count includes its share of the bonds, so a formally empty shell has one too.", "Energies are from the Fermi level, and states are counted down to −12 eV, or −17 for Ga 4s and Ga 4p. A shell may have gaps between its marks, so its centre is a mean and needn't be a level. Weight in a distant band can pull a mark far out, and the centre too.", "Densities of states are of both spins, and are converged to about 5%, except beside narrow peaks and in dips. Those at the Fermi level are averaged over about 0.1 eV, so beside a steep edge they take in its tail.", "The rest of the states lies in shells that aren't named, such as most elements' outer s, or in no orbital, as between the atoms. Most metals' empty p shells aren't projected on, so their neighbours' counts and shares take in part of that weight.", "These states are calculated without spin–orbit coupling, which would split Au 5d.", "The remaining notes are on the crystal's structure and ground state.", "r²SCAN can give a metal moments that are too large, or that the real one lacks, and can choose the wrong order."], "caution": "The crystal's structure or ground state is in some doubt; see the notes after the results.", "structure": {"cell": {"a": 4.287, "c": 6.204}, "sites": [["Mn", "1a", 0, 0, 0], ["Rh", "4i", 0, 0.5, 0.2398], ["Au", "1d", 0.5, 0.5, 0.5], ["Ga", "1b", 0, 0, 0.5], ["Ga", "1c", 0.5, 0.5, 0]], "relaxed_in": "r²SCAN", "starting_structure": "a calculated one from the Open Quantum Materials Database"}, "values": {"filled_shells": {"Mn 3d": {"electrons_per_atom": 5.5, "centre_eV": -2.64, "lower_mark_eV": -4.4, "upper_mark_eV": -0.8}, "Rh 4d": {"electrons_per_atom": 8.4, "centre_eV": -2.37, "lower_mark_eV": -5.0, "upper_mark_eV": -0.6}, "Au 5d": {"electrons_per_atom": 9.6, "centre_eV": -4.74, "lower_mark_eV": -6.0, "upper_mark_eV": -1.6}, "Ga 4s": {"electrons_per_atom": 1.2, "centre_eV": -7.04, "lower_mark_eV": -8.7, "upper_mark_eV": -2.2}, "Ga 4p": {"electrons_per_atom": 2.2, "centre_eV": -3.82, "lower_mark_eV": -6.3, "upper_mark_eV": -1.1}}, "states_at_the_fermi_level_per_eV_per_atom": 0.59, "mean_states_per_eV_per_atom_in_ranges_from_the_fermi_level": {"−1.5 to 0 eV": 1.1, "−0.3 to 0 eV": 0.81, "0 to 0.3 eV": 0.45, "0 to 1.5 eV": 0.35}, "shares_at_the_fermi_level_percent": {"Rh 4d": 73, "Au 5d": 10, "Mn 3d": 6, "Ga 4p": 6, "Ga 4s": 1, "the rest": 4}, "states_at_the_fermi_level_per_eV_per_atom_of_its_element": {"Mn 3d": 0.29, "Rh 4d": 0.86, "Au 5d": 0.49, "Ga 4s": 0.021, "Ga 4p": 0.14}}, "ground_state": {"method": "r²SCAN", "program": "our DFT code", "energy_above_hull_meV_per_atom": 102, "magnetic_order": "ferromagnetic", "kind_of_order_is_decided_in_this_method": false}, "notes_on_the_results": {"notes": ["Within 1.5 eV of the Fermi level the density of states, per eV and atom and averaged over about 0.1 eV, is highest (2.06) at −1.45 eV. It stays above half of that from −2.58 to −1.18 eV, which reaches beyond those 1.5 eV. Within 1.5 eV of the Fermi level it is lowest (0.23) at +0.65 eV.", "The remaining notes are on the crystal's structure and ground state.", "The magnetic order is undecided, since the lowest states are too close to rank with confidence."]}, "run_times": {"this_property": ["Our DFT code, r²SCAN single point with density of states (8 atoms, 384 k-points, 2,475-point k-mesh for the density of states, spin-polarised): 28 s on 16 vCPUs (AMD EPYC)."]}}